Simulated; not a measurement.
{"formula": "BaLaAs2Se6", "space_group": "P2_1/c", "property": "refractive index and optical absorption", "method": {"name": "r²SCAN+rVV10 by independent particles, moved to HSE06's gap, without excitons, local fields, phonons or spin–orbit coupling", "program": "dft", "known_error": "In our tests on 54 crystals with direct gaps over 1.2 eV, it missed the refractive index measured below the gap by 3% on average, while Abbe numbers were about a quarter too high, and absorption near the edge was often only half the measured."}, "notes": ["Local fields, which are strong in a molecule or a molecular ion, would lower the index most along its bonds, and can halve the birefringence. r²SCAN+rVV10 misplaces the f levels of La, so the transitions from or to them are unreliable.", "The onsets share the error of HSE06's gap. In our tests on 150 semiconductors to which it gave 1 to 4 eV, HSE06 missed the measured gap by 0.3 eV on average, and was up to about 1 eV too narrow in ionic ones.", "Coordinates of k are in the reciprocal axes of the conventional cell.", "The remaining notes are on the crystal's structure and ground state.", "The gap in r²SCAN+rVV10 is typically 20 to 30% too narrow, by our tests."], "caution": "Some of these results are doubtful; see the notes after them.", "values": {"refractive_index_at_long_wavelengths": 2.97, "electronic_permittivity": 8.79, "refractive_index_at_589_nm": 3.55, "refractive_index_at_589_nm_by_polarisation": {"along b": 3.27, "at 42° from a": 3.41, "at 46° from c": 3.94}, "birefringence_at_long_wavelengths": 0.319, "birefringence_at_589_nm": 0.674, "abbe_number": null, "onset_of_direct_absorption_at_1_per_μm_eV": 2.14, "onset_above_band_gap_eV": 0.4, "onset_of_direct_absorption_at_10_per_μm_eV": 2.56, "direct_absorption_at_589_nm_per_μm": 0.22, "efficiency_of_an_ideal_solar_cell_0.5_μm_thick_by_direct_absorption_percent": 15.5}, "structure": {"cell": {"a": 4.482, "b": 14.9, "c": 16.381, "beta": 93.38}, "sites": [["Ba", "4e", 0.2481, 0.202, 0.1786], ["La", "4e", 0.2853, 0.1316, 0.9079], ["As", "4e", 0.3227, 0.5373, 0.8032], ["As", "4e", 0.3636, 0.6348, 0.0171], ["Se", "4e", 0.1749, 0.0123, 0.0599], ["Se", "4e", 0.2382, 0.163, 0.383], ["Se", "4e", 0.2386, 0.6765, 0.722], ["Se", "4e", 0.2531, 0.7117, 0.4722], ["Se", "4e", 0.2996, 0.0874, 0.5917], ["Se", "4e", 0.3273, 0.5258, 0.2873]], "relaxed_in": "r²SCAN+rVV10", "starting_structure": "a guess, made by putting other elements into another crystal's structure, and relaxing or resizing it with learned potentials"}, "ground_state": {"method": "r²SCAN+rVV10", "program": "dft", "energy_above_hull_meV_per_atom": 0, "magnetic_order": "none"}, "notes_on_the_results": {"notes": ["Every transition is moved up by 0.44 eV, which makes the least direct gap 2.07 eV, as in HSE06. The band gap in HSE06 is 1.74 eV, and without phonons nothing is absorbed between the two.", "The transition across r²SCAN+rVV10's least direct gap, at a point near k = (0.5, 0, −0.33), is weak: its Kane energy 2|p|²/m is 0.08 eV, as a mean over polarisations. The first transition at that point whose mean Kane energy is 1 eV or more lies 0.12 eV higher.", "Some polarisation reaches 1 per μm at 2.12 eV, and at 2.24 eV all of them do, a spread of 0.12 eV. The first polarisation lies at 15° from a and the last at 12° from c, 89° apart.", "Up to 9 eV, the mean ε₂, smoothed by 0.1 eV, has peaks of 12 at 3.0 eV and 9.0 at 6.3 eV.", "Light of 589 nm lies above the direct gap, so the index there is the real part of a complex one, which we haven't tested and which can change fast with the wavelength. The mean index rises by 0.6411 from 656 to 486 nm, for an Abbe number of 4.0, which doesn't count, since the crystal absorbs at or near those wavelengths.", "Sunlight (AM1.5G) offers 21.4 mA/cm² above the band gap of 1.74 eV, of which a film 500 nm thick on a mirror, with no reflection at its front, absorbs 11.8 by direct transitions. With only the radiative loss of a perfect absorber with that gap, a film's efficiency would be 15.5%. With so indirect a gap a real film also absorbs with a phonon's help, as silicon does, and could be far more efficient."]}, "run_times": {"this_property": ["HSE06 single point with band energies (40 atoms, 6 k-points, bands at 9 k-points): 1.8 min on 32 vCPUs (Intel Xeon).", "r²SCAN+rVV10 single point with independent-particle optics (40 atoms, 16 k-points, 4-point k-mesh for the optics, 556 bands, k·p interpolation between the k-points): 3.1 min on 16 vCPUs (Intel Xeon).", "r²SCAN+rVV10 single point with independent-particle optics (40 atoms, 16 k-points, 1 k-point for the optics, 140 empty bands): 2.6 min on 16 vCPUs (Intel Xeon).", "Together these used 2.5 vCPU-hours."]}}